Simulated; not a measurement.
{"formula": "CaTiGeO5", "space_group": "C2/c", "property": "Seebeck coefficient against doping and temperature", "of": {"carriers": "electrons"}, "method": {"name": "Boltzmann equation at a constant relaxation time, on HSE06's bands with spin–orbit coupling, as our own script fitted them to its levels and r²SCAN's", "program": "The DFT code and BoltzTraP2 26.3.1"}, "notes": ["BoltzTraP2 interpolated the bands from 279 k-points that symmetry leaves distinct, and misses further points near the edges by about 1 meV.", "Each mass is that of one parabolic band with as many electrons and the same conductivity or Seebeck coefficient.", "The values without an axis are for grains of all orientations side by side. In so low a symmetry the axes are the conductivity's principal ones, which are found anew at each doping and temperature.", "While one sign of carrier conducts, the coefficient depends on how the relaxation time changes with energy, and not on its length. The second set of values has scattering in proportion to the density of states, which in doped crystals missed measurements by more, nearly always falling short, and sometimes had the wrong sign.", "Doping only moves the Fermi level in the static crystal's bands, which is crude at 10²¹ per cm³. Phonon drag and polarons are left out, and whether the crystal can be so doped or so heated isn't calculated.", "The remaining notes are on the crystal's structure and ground state.", "In a wide-gap oxide of Ti, V, Nb, Ta, Mo or W, the gap in r²SCAN is typically 0 to 15% below the measured edge of absorption, by our tests."], "caution": "Some of these results are doubtful; see the notes after them.", "structure": {"cell": {"a": 6.67, "b": 8.881, "c": 7.133, "beta": 113.68}, "sites": [["Ca", "4e", 0, 0.3256, 0.25], ["Ti", "4a", 0, 0, 0], ["Ge", "4e", 0, 0.6815, 0.25], ["O", "4e", 0, 0.0669, 0.25], ["O", "8f", 0.1055, 0.2088, 0.6065], ["O", "8f", 0.1902, 0.4424, 0.921]], "relaxed_in": "r²SCAN", "starting_structure": "a calculated one from the Materials Project"}, "values": {"net_doping_per_cm3": [1e+18, 1e+19, 1e+20, 1e+21], "seebeck_coefficient_microvolt_per_K": {"300 K": [-516, -320, -147, -66], "600 K": [-638, -441, -254, -126], "900 K": [-724, -526, -334, -173]}, "seebeck_coefficient_with_scattering_by_density_of_states_microvolt_per_K": {"300 K": [-451, -257, -88, 0], "600 K": [-548, -350, -162, -26], "900 K": [-615, -417, -224, -64]}, "seebeck_coefficient_by_axis_microvolt_per_K": {"best conducting": {"300 K": [-523, -328, -155, -76], "600 K": [-655, -458, -272, -142], "900 K": [-744, -546, -353, -188]}, "second": {"300 K": [-507, -311, -135, -45], "600 K": [-601, -404, -213, -81], "900 K": [-664, -466, -272, -125]}, "third": {"300 K": [-504, -308, -132, -25], "600 K": [-606, -409, -220, -62], "900 K": [-678, -480, -287, -104]}}, "conductivity_over_relaxation_time_1e18_per_ohm_m_s": {"300 K": [0.025, 0.25, 2.3, 17], "600 K": [0.021, 0.21, 2.0, 16], "900 K": [0.017, 0.17, 1.7, 14]}, "conductivity_over_relaxation_time_by_axis_1e18_per_ohm_m_s": {"best conducting": {"300 K": [0.045, 0.45, 4.4, 38], "600 K": [0.041, 0.41, 4.1, 36], "900 K": [0.037, 0.37, 3.6, 33]}, "second": {"300 K": [0.016, 0.15, 1.4, 6.5], "600 K": [0.011, 0.11, 1.0, 5.5], "900 K": [0.0072, 0.071, 0.67, 4.4]}, "third": {"300 K": [0.014, 0.14, 1.3, 6.5], "600 K": [0.01, 0.1, 0.93, 5.3], "900 K": [0.0069, 0.068, 0.65, 4.2]}}, "fermi_level_above_the_conduction_band_bottom_eV": {"300 K": [-0.09, -0.03, 0.05, 0.21], "600 K": [-0.25, -0.12, 0.0, 0.19], "900 K": [-0.44, -0.26, -0.08, 0.14]}, "conductivity_mass_in_electron_masses": {"300 K": [1.1, 1.1, 1.2, 1.7], "600 K": [1.3, 1.4, 1.4, 1.8], "900 K": [1.7, 1.7, 1.7, 2.0]}, "seebeck_mass_in_electron_masses": {"300 K": [1.2, 1.2, 1.3, 2.2], "600 K": [1.5, 1.5, 1.6, 2.4], "900 K": [2.0, 2.0, 2.1, 2.5]}, "highest_power_factor_over_relaxation_time_1e10_W_per_m_K2_s": {"300 K": 7.4, "600 K": 25, "900 K": 42}, "doping_at_that_power_factor_per_cm3": {"300 K": 1e+21, "600 K": 1e+21, "900 K": 1e+21}, "seebeck_coefficient_at_that_power_factor_microvolt_per_K": {"300 K": -66, "600 K": -126, "900 K": -173}, "with_a_coefficient_of_at_least_100_microvolt_per_K": {"highest_power_factor_over_relaxation_time_1e10_W_per_m_K2_s": {"300 K": 5.3}, "doping_at_that_power_factor_per_cm3": {"300 K": 2e+20}, "seebeck_coefficient_at_that_power_factor_microvolt_per_K": {"300 K": -100}}, "gap_of_these_bands_eV": 4.48}, "ground_state": {"method": "r²SCAN", "program": "dft", "energy_above_hull_meV_per_atom": 0, "magnetic_order": "none"}, "notes_on_the_results": {"notes": ["The bands are r²SCAN's, corrected by a fit to HSE06's own levels at 40 k-points. Near the edges the fit misses a point that is left out of it by about 6 meV, on average.", "The bands have a gap of 4.48 eV, against a gap of 3.27 eV in r²SCAN with spin–orbit coupling.", "Within 0.3 eV of their bottom, the conduction bands have minima at Γ (one valley).", "The highest power factor is sought among the dopings of 10¹⁷ to 10²¹ per cm³ that give the coefficient the carriers' own sign, and leave the Fermi level within 0.5 eV of the gap. At 300, 600 and 900 K it is still rising at one of those limits. At 300 K its coefficient is under 100 μV/K in size, so the carriers' own conduction of heat would leave a poor thermoelectric."], "on_the_method": {"known_error": "In our only tests with gaps over 1 eV in r²SCAN, on three oxides and TiCoSb, whose gaps reach 2.2 eV, it fell short of all 14 measured coefficients, typically by a third."}}, "run_times": {"this_property": ["r²SCAN+SOC single point with band energies, 6 runs (16 atoms, 48 k-points): from 9 s (bands at 5 k-points) to 37 s (bands at 93 k-points) on 16 vCPUs (AMD EPYC), summing to 2.4 min.", "Gaussian-process model of a hybrid's correction to the bands, 3 runs: 2 s each on 4 vCPUs (Intel Xeon), summing to 6 s.", "HSE06+SOC single point with band energies, 2 runs (16 atoms, 3×3×3 k-mesh, light settings): 1.7 min (bands at 12 k-points) and 2.6 min (bands at 18 k-points) on 16 vCPUs (AMD EPYC).", "BoltzTraP2, band interpolation and Boltzmann transport (16 atoms, 14 bands, 279 irreducible k-points): 7 s on 4 vCPUs (Intel Xeon).", "BoltzTraP2, band interpolation and search for valleys (16 atoms, 14 bands, 279 irreducible k-points): 3 s on 4 vCPUs (Intel Xeon).", "Together these used 1.8 vCPU-hours."]}}